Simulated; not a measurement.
{"formula": "Rb3YPu2O9", "space_group": "P3m1", "property": "magnetic ground state among collinear orders", "method": {"name": "r²SCAN", "program": "dft", "known_error": "On compounds of Ce, Yb and the actinides in our tests, it told rightly whether a magnet has a net moment or is an antiferromagnet in 29 of 41, and gave moments to 30 of 43 that have no magnetic order."}, "notes": ["The moments are spins alone, and a site's is that within a sphere whose radius is about 0.4 of its atom's shortest bond.", "A label such as Pu2 counts that element's sites, in the structure's order.", "The values with spin–orbit coupling rest on a further run, with no atom moved and the spins started along c. All the others leave it out. A small change in an actinide's spin doesn't show that the coupling matters little.", "A partly filled 5f shell has several states in r²SCAN, and a calculation can end in one that is up to 0.1 eV per atom above the lowest, with another gap and another ranking of the magnetic orders. An order of the 5f electrons can distort a crystal far more here than it really does: in our tests it strained a cubic one by 3.5%.", "The moments on plutonium are the spins alone, without the orbital moment, which opposes the spin and is usually as large or larger. The real moments on plutonium, and their order, may be quite different, or they may vanish.", "The fillings of the 5f orbitals in these states weren't compared, so some of the difference between them may not be a coupling of the spins.", "r²SCAN puts the filled 5f levels of plutonium too high and the empty ones too low, so the real gap may be much wider than r²SCAN's, as it was by 1.5 to 2 eV in our tests of three dioxides.", "With spin–orbit coupling a gap in r²SCAN is usually too narrow, so it needn't be nearer the real one than the gap without."], "caution": "Some of these results are doubtful; see the notes after them.", "structure": {"cell": {"a": 6.08, "c": 7.449}, "sites": [["Rb", "1a", 0, 0, 0], ["Rb", "1b", "1/3", "2/3", 0.3355], ["Rb", "1c", "2/3", "1/3", 0.664], ["Y", "1a", 0, 0, 0.4951], ["Pu", "1b", "1/3", "2/3", 0.8342], ["Pu", "1c", "2/3", "1/3", 0.1706], ["O", "3d", 0.1783, 0.8217, 0.6809], ["O", "3d", 0.4918, 0.5082, 0.991], ["O", "3d", 0.8269, 0.1731, 0.3247]], "relaxed_in": "r²SCAN", "starting_structure": "a calculated one from the Alexandria database"}, "values": {"magnetic_order": "ferrimagnetic", "kind_of_order_is_decided_in_this_method": true, "net_moment_μB_per_formula_unit": 2.0, "magnetisation_T": 0.098, "site_moments_μB": {"Pu2": 2.74, "Pu1": -1.13, "O3": -0.07, "O1": 0.06}, "with_spin_orbit": {"sizes_of_spin_moments_μB": {"Pu": {"from": 1.03, "to": 2.54}}, "net_spin_moment_μB_per_formula_unit": 1.87}, "without_it_on_the_same_k_points": {"sizes_of_spin_moments_μB": {"Pu": {"from": 1.13, "to": 2.74}}, "net_spin_moment_μB_per_formula_unit": 2.0}, "list_of_orders_from_another_structure_or_filling": [{"order": "spins opposed in 1/3 of the Pu–Pu pairs at 4.28 Å and 5/9 at 6.07 Å", "energy_meV_per_magnetic_atom": -86}, {"order": "spins opposed in 1/3 of the Pu–Pu pairs at 4.28 Å and 2/3 at 6.07 Å", "energy_meV_per_magnetic_atom": -85}, {"order": "parallel spins", "energy_meV_per_magnetic_atom": 0}, {"order": "spins opposed in none of the Pu–Pu pairs at 4.28 Å and 1/3 at 6.07 Å", "energy_meV_per_magnetic_atom": 4.1}, {"order": "spins opposed in all of the Pu–Pu pairs at 4.28 Å and none at 6.07 Å", "energy_meV_per_magnetic_atom": 88}]}, "ground_state": {"method": "r²SCAN", "program": "dft", "energy_above_hull_meV_per_atom": 51}, "notes_on_the_results": {"notes": ["By their coarse meshes of k-points, the list's energies can be several meV off.", "The runs in the list of orders had another structure, spin state or filling of the orbitals than the ground state, so their energies don't measure the coupling of its spins.", "The crystal's relaxation began in space group P-3m1 with 15 atoms in the primitive cell, and didn't keep that symmetry.", "Spins are opposed in all of the Pu1–Pu2 pairs at 4.31 Å and in all at 6.06 Å. The pairs that O bridges at over 140° are Pu–O–Pu at 4.31 Å (179°), all opposed.", "This is the lowest state found from 15 collinear starts. The list's distances and energies, per Pu, are from rougher runs with fewer k-points, on the structure to which parallel spins first relaxed. The order that ends lowest has all at 4.28 Å and 1/3 at 6.07 Å opposed. With the two compared states relaxed and with the full k-points, this state lies 69 meV per Pu below parallel spins. The list leaves out further states, from +18.2 up. In the list, the states at 0, +4.1 and +88 are metals.", "This order ends lower than in the list, after a relaxation that shifts atoms by up to 0.11 Å.", "Parallel spins gain 84 meV per Pu on leaving the crystal's symmetry, under which the electrons share a degenerate level's orbitals equally. That comes from filling some of those orbitals rather than others, together with the distortion, and mostly from the filling if the atoms hardly move. The comparison of the orders allows for it.", "Spin–orbit coupling, which the search of orders leaves out, splits an f shell's levels by itself, so the real crystal may gain nothing by distorting."]}}